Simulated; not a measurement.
{"formula": "LaTiNbO6", "space_group": "C2", "property": "refractive index and optical absorption", "method": {"name": "r²SCAN by independent particles, moved to HSE06's gap, without excitons, local fields, phonons or spin–orbit coupling", "program": "dft", "known_error": "In our tests on 54 crystals with direct gaps over 1.2 eV, it missed the refractive index measured below the gap by 3% on average, while Abbe numbers were about a quarter too high, and absorption near the edge was often only half the measured."}, "notes": ["r²SCAN misplaces the f levels of La, so the transitions from or to them are unreliable.", "The onsets share the error of HSE06's gap. In our tests on 35 oxides of early transition metals to which it gave over 4 eV, HSE06's gap was always wider than the measured one, mostly an edge of absorption, by 1.0 eV on average.", "Coordinates of k are in the reciprocal axes of the conventional cell.", "The remaining notes are on the crystal's structure and ground state.", "In a wide-gap oxide of Ti, V, Nb, Ta, Mo or W, the gap in r²SCAN is typically 0 to 15% below the measured edge of absorption, by our tests."], "values": {"refractive_index_at_long_wavelengths": 2.13, "electronic_permittivity": 4.53, "refractive_index_at_589_nm": 2.18, "refractive_index_at_589_nm_by_polarisation": {"nearly perpendicular to the bc plane": 2.1, "along b": 2.21, "at 8° from c": 2.24}, "birefringence_at_long_wavelengths": 0.126, "birefringence_at_589_nm": 0.138, "abbe_number": 29, "onset_of_direct_absorption_at_1_per_μm_eV": 5.1, "onset_above_band_gap_eV": 0.18, "onset_of_direct_absorption_at_10_per_μm_eV": 5.21, "direct_absorption_at_589_nm_per_μm": 0, "efficiency_of_an_ideal_solar_cell_0.5_μm_thick_by_direct_absorption_percent": 0.0}, "structure": {"cell": {"a": 11.191, "b": 8.858, "c": 5.273, "beta": 115.06}, "sites": [["La", "2a", 0, 0, 0], ["La", "2b", 0, 0.3796, 0.5], ["Ti", "4c", 0.236, 0.6059, 0.2023], ["Nb", "4c", 0.2304, 0.77, 0.6955], ["O", "4c", 0.1411, 0.6063, 0.7931], ["O", "4c", 0.1406, 0.1498, 0.4041], ["O", "4c", 0.141, 0.2279, 0.9029], ["O", "4c", 0.1406, 0.7678, 0.2865], ["O", "4c", 0.1404, 0.9343, 0.7724], ["O", "4c", 0.1462, 0.4467, 0.2785]], "relaxed_in": "r²SCAN", "starting_structure": "a calculated one from the Materials Project"}, "ground_state": {"method": "r²SCAN", "program": "dft", "energy_above_hull_meV_per_atom": 14, "magnetic_order": "none"}, "notes_on_the_results": {"notes": ["Every transition is moved up by 1.19 eV, which makes the least direct gap 5.07 eV, as in HSE06. The band gap in HSE06 is 4.92 eV, and without phonons nothing is absorbed between the two.", "The transition across r²SCAN's least direct gap, at the zone-boundary point k = (0.5, 0.5, −0.5), is weak: its Kane energy 2|p|²/m is 0.01 eV, as a mean over polarisations. The first transition at that point whose mean Kane energy is 1 eV or more lies 0.91 eV higher.", "The polarisations' onsets lie close together: their spread, from where one reaches 1 per μm to where all do, is 0.04 eV.", "Up to 12 eV, the mean ε₂, smoothed, has peaks of 6.2 at 6.7 eV, 5.5 at 8.6 eV and 5.7 at 10.8 eV.", "The remaining notes are on the crystal's structure and ground state.", "The crystal lies 14 meV per atom above another structure of this formula, one from the Materials Project in space group Pna2_1."]}, "run_times": {"this_property": ["HSE06 single point with band energies (18 atoms, 30 k-points, bands at 8 k-points): 37 s on 16 vCPUs (AMD EPYC).", "r²SCAN single point with independent-particle optics, 2 runs (18 atoms, 90 k-points): 52 s (1 k-point for the optics, 75 empty bands) and 15 min (97 empty bands) on 4 vCPUs (AMD EPYC).", "Together these used 74 vCPU-minutes."]}}